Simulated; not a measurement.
{"film": "amorphous Ta₂O₅", "guest": "Pb", "method": "Plane-wave PAW DFT in our DFT code, at Γ, in fixed periodic cells with one added atom of the guest. Many starts were proposed by a learned potential, and r²SCAN found every structure here, with a cutoff of 330 eV, coarse grids and a held total spin. Energies are single points at those structures, with a free spin and the program's search for lower electronic states, in r²SCAN, r²SCAN+rVV10 and PBEsol at 570 eV, and in HSE06 and DD-PBE0 at 510 eV. (The cutoffs are smooth, and the program's warnings quote their upper ends, 10% higher.) Another method may prefer another site, spin or path than r²SCAN's. DD-PBE0 is PBE0 with 1/ε∞ of exact exchange, here 0.23. A full shell with a wide gap was tested for a magnetic state only in r²SCAN. There is no spin–orbit coupling, and no thermal or zero-point term. A cell's highest filled and lowest empty Kohn–Sham levels are given where they lie at the guest, shifted for its images, which can put them outside the gap.", "cells": "The film is modelled by 6 periodic cells, with no surface, which were chosen from 8 for a low energy and a wide gap. First the learned potential PET-MAD-S 1.6 quenched them from the melt at a median rate of about 70 K/ps, with springs to keep hot anions from pairing. r²SCAN, in an earlier build of our DFT code, then aged each by keeping whichever of over 100 local disturbances lowered it, and r²SCAN+rVV10 relaxed it to zero stress. This record uses 3 of them.", "check_against_measurements": "We found no measured energy of solution or charge level to check these against. Ten ions' bonds in silica, two silicate glasses and As₂Se₃ were a mean of 3.7% from those in X-ray absorption, and mostly too long, which missed our mark of 3%. The measured ions have compensating charges nearby, which these lack, and six are in a glass of another composition.", "known_errors": "Cells scatter by a median 0.14 eV, and in 10 trials another seed's first search moved the stablest energy by a mean of 0.15 eV (each about 6% of a typical one), and at worst by 0.65 eV. In cells four times as large, 9 energies at charge +1 moved by a mean of 0.02 eV (about 1%), 16 at +2 by 0.10 eV (2%), and 10 at higher charges by 0.25 eV (5%), and at worst by 0.53 eV. About a tenth of charged sites have a potential that is centred away from the guest, and can be further off. VASP's r²SCAN, at the same structures, differed from 21 energies of solution by a mean of 0.04 eV (1.5%). A search twice as hard found a site over 0.1 eV lower for 16 of 81 charges, and ended that much higher for 3. Real films have rarer and deeper sites, and other defects, than a few small cells do, and their density may differ.", "film_alone": {"atoms_in_a_cell": {"O": 75, "Ta": 30}, "density_g_per_cm3": 7.82, "r²SCAN_permittivity_at_Γ_as_a_median_of_three_cells": {"static": 22.33, "optical": 4.35}, "gap_at_Γ_eV": {"r²SCAN": 3.74, "r²SCAN+rVV10": 3.73, "PBEsol": 3.27, "HSE06": 4.81, "DD-PBE0": 5.39}}, "definitions": "An energy of solution is that of moving one atom from its own crystal (fcc Pb, relaxed in each semilocal method on a dense mesh), or from the vacuum, to the lowest site found in a cell. Any electrons go to or from the middle of that method's gap. A real contact sets another Fermi level, and each eV higher adds the charge × 1 eV, so a negative energy needn't mean that the metal dissolves. A charge is the whole cell's, and needn't be the guest's oxidation state. Its images are corrected by Kumagai and Oba's scheme. Charges from 0 to +4 were tried. A learned potential relaxed over 100 starts in a cell, in its voids and its bonds, and at each charge r²SCAN relaxed the lowest few and some others. In cell 1 r²SCAN also started from low sites found there for Ba, Sn and Mo. In cell 2 r²SCAN also started from low sites found there for In, Sn and Au. In cell 3 r²SCAN also started from low sites found there for Ca, Mo and In. The guest replaces no atom, so a slow reaction with the film could end lower. A charge has values only if r²SCAN leaves no loose electron, hole or spin in the film in at least half of the cells, though the film's own bonds may take up or give a pair of electrons. A level under 0 or over the gap lies in a band. Two of the film's atoms count as bonded up to 0.33 Å over their covalent radii's sum, unless both are Si, Ge, B or P and they share two or more N, O or C neighbours. A bond is listed as broken or made only if their distance also changes by over 0.5 Å, and a metal's contacts with metals, Si or Ge aren't listed.", "stablest_charge_at_mid-gap": {"r²SCAN": "+2", "r²SCAN+rVV10": "+2", "PBEsol": "+2", "HSE06": "+2", "DD-PBE0": "+2"}, "its_mean_energy_of_solution_eV": {"from_its_crystal": {"r²SCAN": -1.59, "r²SCAN+rVV10": -1.84, "PBEsol": -1.35}, "from_the_free_atom": {"r²SCAN": -4.4, "r²SCAN+rVV10": -4.94, "PBEsol": -4.69, "HSE06": -4.44, "DD-PBE0": -4.43}}, "references'_moments_μB": {"the_free_atom": 2.0}, "mean_charge_levels_over_the_valence_edge_eV": {"r²SCAN": {"+4/+2": 0.4}, "r²SCAN+rVV10": {"+4/+2": 0.4}, "PBEsol": {"+4/+2": 0.27}, "HSE06": {"+4/+2": 1.11}, "DD-PBE0": {"+4/+2": 1.39}}, "methods_agree_on": {"the_stablest_charge": true, "the_sign_from_its_crystal": true, "the_sign_from_the_free_atom": true}, "by_charge": {"+2": {"mean_from_its_crystal_eV": {"r²SCAN": -1.59, "r²SCAN+rVV10": -1.84, "PBEsol": -1.35}, "mean_from_the_free_atom_eV": {"r²SCAN": -4.4, "r²SCAN+rVV10": -4.94, "PBEsol": -4.69, "HSE06": -4.44, "DD-PBE0": -4.43}, "r²SCAN_lowest_sites": {"cell 1": {"from_its_crystal_eV": -1.93, "charge_correction_in_that_eV": 0.32, "film's_bonds_changed": {"broken": {"Ta–O": 4}, "made": {"Ta–O": 5}}, "neighbours_Å": "O 2.32, O 2.33, O 2.52, O 2.70", "guest's_Bader_charge_e": 1.5, "cell's_moment_μB": 0, "atoms_within_3.6_Å_of_the_guest_xyz": "O 0.60 2.14 0.67; O 1.39 0.30 -1.84; O 2.21 -1.19 0.29; O -1.07 2.06 -1.36; O -2.56 0.07 -1.30; O 1.00 -2.38 -1.66; O -1.75 -2.40 -0.85; O 2.15 0.68 2.47; O -2.03 2.27 1.54; Ta -1.19 3.25 0.19; O 1.03 -1.60 2.91; O -0.34 1.14 3.29; Ta 2.63 -1.35 -1.87"}, "cell 2": {"from_its_crystal_eV": -1.72, "charge_correction_in_that_eV": 0.32, "film's_bonds_changed": "none", "neighbours_Å": "O 2.38, O 2.49, O 2.55, O 2.65, O 2.69, O 2.70", "guest's_Bader_charge_e": 1.54, "cell's_moment_μB": 0, "atoms_within_3.6_Å_of_the_guest_xyz": "O -2.02 0.93 -0.84; O 0.10 2.43 -0.54; O -0.01 -2.39 0.87; O 2.41 1.06 0.30; O 0.98 -1.02 -2.30; O -2.16 -0.90 1.33; O 0.92 0.39 2.69; O -1.53 1.68 2.08; O 2.94 -1.15 -0.64; Ta 1.92 2.92 0.00; Ta -2.08 -2.77 0.90"}, "cell 3": {"from_its_crystal_eV": -1.12, "charge_correction_in_that_eV": 0.26, "film's_bonds_changed": {"broken": {"Ta–O": 1}}, "neighbours_Å": "O 2.37, O 2.41, O 2.52, O 2.57", "guest's_Bader_charge_e": 1.47, "cell's_moment_μB": 0, "atoms_within_3.6_Å_of_the_guest_xyz": "O 1.88 -1.12 -0.92; O -0.92 -2.20 0.32; O 0.27 1.34 2.11; O -0.77 -1.30 -2.09; O 0.60 -1.57 2.18; O 2.63 0.23 1.62; O 1.12 2.16 -2.15; O -3.17 -0.61 -0.58; O -1.57 2.11 -1.98; O -1.80 2.74 0.60; Ta 1.28 -0.16 3.14; Ta -2.30 -2.18 -1.20; Ta 0.98 -1.96 -2.60"}}}, "+4": {"mean_from_its_crystal_eV": {"r²SCAN": 1.35, "r²SCAN+rVV10": 1.09, "PBEsol": 1.38}, "mean_from_the_free_atom_eV": {"r²SCAN": -1.46, "r²SCAN+rVV10": -2.01, "PBEsol": -1.97, "HSE06": -1.86, "DD-PBE0": -1.82}, "r²SCAN_lowest_sites": {"cell 1": {"from_its_crystal_eV": 0.95, "charge_correction_in_that_eV": 1.02, "film's_bonds_changed": {"broken": {"Ta–O": 4}, "made": {"O–O": 1, "Ta–O": 6}}, "neighbours_Å": "O 2.31, O 2.33, O 2.59, O 2.60", "guest's_Bader_charge_e": 1.51, "cell's_moment_μB": 0, "atoms_within_3.6_Å_of_the_guest_xyz": "O 1.46 0.27 -1.77; O 0.68 2.12 0.70; O 2.21 -1.31 0.26; O -1.02 1.99 -1.33; O -2.56 0.05 -1.28; O -1.71 -2.42 -0.72; O 1.02 -2.39 -1.84; O -1.97 2.24 1.55; O 2.19 0.64 2.48; Ta -1.12 3.22 0.19; O -0.31 1.10 3.35; O 1.10 -1.61 2.97; Ta 2.77 -1.32 -1.79"}, "cell 2": {"from_its_crystal_eV": 1.85, "charge_correction_in_that_eV": 0.96, "film's_bonds_changed": {"broken": {"Ta–O": 1}, "made": {"Ta–O": 3}}, "neighbours_Å": "O 2.10, O 2.13, O 2.26, O 2.28, O 2.32, O 2.34", "guest's_Bader_charge_e": 2.16, "cell's_moment_μB": 0, "lowest_empty_level": {"over_the_film's_valence_edge_eV": 0.78, "share_on_the_guest": 0.31}, "atoms_within_3.6_Å_of_the_guest_xyz": "O 1.11 -0.03 1.77; O -1.59 0.65 -1.26; O -1.83 -1.04 0.83; O 0.46 2.04 -0.91; O -1.03 1.37 1.56; O 0.40 -2.30 0.19; O 2.83 0.81 -0.18; O 1.56 2.55 1.46; Ta 0.34 1.71 2.88; O 1.37 -1.29 -2.84; Ta -1.34 2.79 -1.45; Ta -2.59 0.15 2.27; Ta -1.75 -2.96 0.40; Ta 2.34 2.68 -0.44"}, "cell 3": {"from_its_crystal_eV": 1.24, "charge_correction_in_that_eV": 0.94, "film's_bonds_changed": {"broken": {"Ta–O": 1}, "made": {"Ta–O": 1}}, "neighbours_Å": "O 2.08, O 2.09, O 2.14, O 2.25, O 2.36, O 2.51", "guest's_Bader_charge_e": 2.19, "cell's_moment_μB": 0, "lowest_empty_level": {"over_the_film's_valence_edge_eV": 1.62, "share_on_the_guest": 0.29}, "atoms_within_3.6_Å_of_the_guest_xyz": "O -0.82 -1.48 -1.22; O -0.95 1.30 1.32; O 1.11 1.59 -0.91; O 2.18 -0.53 0.06; O -0.26 -1.22 2.00; O -1.36 1.11 -1.79; O 1.74 1.26 1.79; O -2.54 -1.00 0.78; O 0.99 -0.34 -2.88; Ta -2.18 0.06 2.34; Ta 0.33 1.71 -2.74; Ta 3.03 1.59 0.35; Ta 2.63 -2.32 0.05; Ta 0.40 2.06 2.81; Ta 0.08 -2.10 -2.87; O 1.12 -3.32 0.79"}}}}, "charges_with_no_value": {"0": "In r²SCAN an electron lies in the film, away from the guest, in most or all of the cells.", "+1": "In r²SCAN an electron lies in the film, away from the guest, in most or all of the cells.", "+3": "In r²SCAN a hole lies in the film, or in a new bond between its anions, in most or all of the cells."}, "doubts": ["Some of these results are doubtful; see the notes after them."], "notes_on_the_results": {"doubts": ["At charge +2 in cell 1, the film ends 0.21 eV lower in r²SCAN once the guest is taken out again, and that gain isn't counted.", "At charge +4 in cell 1, in r²SCAN, r²SCAN+rVV10, PBEsol, HSE06 and DD-PBE0, a hole lies in the film, or in a new bond between its anions.", "At charge +4 in cell 1, the film ends 0.21 eV lower in r²SCAN once the guest is taken out again, and that gain isn't counted."]}, "run_times": ["the guest's starting places, by geometry alone, 3 runs: 5 to 6 s each on 4 vCPUs (AMD EPYC 9755).", "relaxations with a learned potential, and not DFT, 30 runs (106 atoms): 3 to 19 s each on one shared H100.", "relaxations at each charge, in r²SCAN at the searches' cutoff, in our DFT code, 3 runs (106 atoms): 45 to 109 s each on one H100.", "relaxations at each charge, in r²SCAN at the searches' cutoff, in our DFT code, 6 runs (106 atoms): 153 to 338 s each on 4 vCPUs (AMD EPYC 9755).", "relaxations of the film with the guest taken out, in r²SCAN at the searches' cutoff, in our DFT code, 6 runs (105 atoms): 148 to 389 s each on 4 vCPUs (AMD EPYC 9755).", "single points in r²SCAN, with the search for lower states, in our DFT code, 4 runs (105 atoms): 105 to 267 s each on 8 vCPUs (AMD EPYC 9755).", "single points in r²SCAN, then r²SCAN+rVV10, then PBEsol, with the search for lower states, in our DFT code, 9 runs (105 to 106 atoms): 105 to 361 s each on 8 vCPUs (AMD EPYC, AMD EPYC 9755).", "single points in HSE06, then DD-PBE0, with the search for lower states, in our DFT code, 3 runs (105 atoms): 15 to 18 s each on one H200.", "single points in HSE06, then DD-PBE0, with the search for lower states, in our DFT code, 5 runs (106 atoms): 17 to 42 s each on one H100.", "single points in HSE06, then DD-PBE0, with the search for lower states, in our DFT code (106 atoms): 382 s on 16 vCPUs (Intel Xeon 6975P-C).", "the free atom in r²SCAN, in our DFT code (1 atoms): 520 s on 8 vCPUs (AMD EPYC).", "the free atom in r²SCAN+rVV10, in our DFT code (1 atoms): 533 s on 8 vCPUs (AMD EPYC).", "the free atom in PBEsol, in our DFT code (1 atoms): 472 s on 8 vCPUs (AMD EPYC).", "the free atom in HSE06, in our DFT code (1 atoms): 110 s on 8 vCPUs (AMD EPYC).", "the free atom in DD-PBE0, in our DFT code (1 atoms): 139 s on 8 vCPUs (AMD EPYC 9755).", "the guest's own crystal, relaxed in r²SCAN, in our DFT code (1 atoms): 16 s on 8 vCPUs (AMD EPYC).", "the guest's own crystal, relaxed in r²SCAN+rVV10, in our DFT code (1 atoms): 16 s on 8 vCPUs (AMD EPYC).", "the guest's own crystal, relaxed in PBEsol, in our DFT code (1 atoms): 12 s on 8 vCPUs (AMD EPYC)."]}